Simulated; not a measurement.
{"formula": "NiO", "space_group": "Fm-3m", "property": "a U for most anions' p and metals' d shells, and the gap", "method": {"name": "ACBN0, starting from the crystal as relaxed in r²SCAN+U (U = 2.4 eV on Ni)", "program": "Octopus 16.4; Quantum ESPRESSO 7.5", "run_in": "PBEsol+U by ACBN0", "as_run": ["Octopus calculated a U, less its J, for each shell below, from its own orbitals and occupations by ACBN0, self-consistently in PBEsol, starting from the ground state's magnetic order, without spin–orbit coupling and with no atom moved."], "by_quantity": ["band gap: PBEsol with ACBN0's U's"], "in_general": "ACBN0 gives most anions' p shells and most metals' filled or filling d shells a U, from their Hartree–Fock energy, self-consistently in PBEsol without spin–orbit coupling. Its orbitals aren't orthogonalised, which can change gaps by 1 eV. A magnet starts from its ground state's order, and its orbitals' states aren't searched. On 67 crystals, four magnetic, our tests missed measured gaps by 0.5 eV on average, and by up to 2.4. Octopus calculates the U's and the bands, and Quantum ESPRESSO checks the gap with the same U's. Our own scripts read the gaps from them."}, "notes": ["Octopus calculated a U, less its J, for each shell below, from its own orbitals and occupations by ACBN0, self-consistently in PBEsol, starting from the ground state's magnetic order, without spin–orbit coupling and with no atom moved.", "Hubbard U: Ni 3d 9.12 and O 2p 3.35 eV. No other shell gets one. A state counts towards a U by its share on that shell, so the U is smaller, often by half, where the shell's band mixes with another.", "The band edges were sought on the k-mesh, and at the ground state's own edges and nearest valleys."], "values": {"band_gap_by_ACBN0_in_eV": 3.91, "mean_U_of_the_most_electronegative_anion's_p_shell_by_ACBN0_in_eV": 3.4}, "structure": {"cell": {"a": 4.183}, "sites": [["Ni", "4a", 0, 0, 0], ["O", "4b", 0.5, 0.5, 0.5]], "relaxed_in": "r²SCAN+U (U = 2.4 eV on Ni)", "starting_structure": "a measured one from the Crystallography Open Database"}, "notes_on_the_results": {"notes": ["Band gap: those U's give 3.91 eV (Quantum ESPRESSO, which checks it, gives 3.93 eV). In plain PBEsol, on the same structure, the gap is 0.84 eV.", "Moments in those shells, with the ground state's in atomic spheres after them: Ni 3d 1.69 (1.66) μB."]}, "run_times": {"this_calculation": ["Octopus, PBEsol ACBN0 self-consistent DFT+U ground state with a second run without U (4 atoms, 144 k-points, 18×30×18 real-space grid, spin-polarised): 14 min on 16 vCPUs (Intel Xeon)."]}}